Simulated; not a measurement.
{"formula": "Ag2CdI4", "space_group": "I-42m", "property": "electric field gradients and quadrupole couplings", "method": {"name": "r²SCAN+rVV10", "program": "dft", "known_error": "In our tests on 74 crystals, 83 quadrupole couplings of various elements lay typically 10% from the measured ones, and within 25% four times in five, though small ones can be far off."}, "notes": ["The gradients are for atoms at rest. Vzz is the tensor's principal value of largest size. A coupling is the size of eQVzz/h, for the isotope's tabulated quadrupole moment Q (Stone, IAEA, INDC(NDS)-0833, 2021).", "Spin–orbit coupling is left out, which can move the gradients at and beside I. In our tests it moved some heavy elements' by next to nothing, and Bi's in Bi₂Se₃ by over half.", "The remaining notes are on the crystal's structure and ground state.", "r²SCAN+rVV10 puts Cu's and Ag's filled d levels too high, so such a compound's gap is typically 1 to 2 eV too narrow, and can close.", "With spin–orbit coupling a gap in r²SCAN+rVV10 is usually too narrow, so it needn't be nearer the real one than the gap without."], "caution": "Some of these results are doubtful; see the notes after them.", "values": {"sites": {"Ag": {"Vzz_1e21_V_per_m2": -0.8, "asymmetry": 0.0}, "Cd": {"Vzz_1e21_V_per_m2": 2.36, "asymmetry": 0.0}, "I": {"Vzz_1e21_V_per_m2": -21.8, "asymmetry": 0.98, "isotope": "127I", "quadrupole_coupling_size_MHz": 363, "highest_NQR_line_MHz": 96.3}}}, "structure": {"cell": {"a": 6.386, "c": 12.574}, "sites": [["Ag", "4d", 0, 0.5, 0.25], ["Cd", "2a", 0, 0, 0], ["I", "8i", 0.2339, 0.2339, 0.384]], "relaxed_in": "r²SCAN+rVV10", "starting_structure": "a calculated one from the Materials Project"}, "ground_state": {"method": "r²SCAN+rVV10", "program": "dft", "energy_above_hull_meV_per_atom": 21, "magnetic_order": "none"}, "notes_on_the_results": {"notes": ["By Löwdin's projections, I's p orbital along the axis of Vzz holds 1.91 electrons, and the two across it 1.80 each on average. These counts move charge from anions to cations, so they compare only between sites with like neighbours, and to about 0.03 electron. In our tests an imbalance of under 0.2 electron followed the gradient poorly.", "Where the asymmetry is near 1, Vzz's sign and axis say little."]}, "run_times": {"this_property": ["r²SCAN+rVV10 single point with electric field gradients (7 atoms, 147 k-points): 21 s on 4 vCPUs (AMD EPYC).", "r²SCAN+rVV10 single point (7 atoms, 147 k-points): 29 s on 4 vCPUs (AMD EPYC).", "Together these used 3.3 vCPU-minutes."]}}